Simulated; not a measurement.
{"formula": "KAgCl4", "space_group": "C2/c", "property": "electric field gradients and quadrupole couplings", "method": {"name": "r²SCAN+rVV10", "program": "dft", "known_error": "In our tests on 74 crystals, 83 quadrupole couplings of various elements lay typically 10% from the measured ones, and within 25% four times in five, though small ones can be far off."}, "notes": ["The gradients are for atoms at rest. Vzz is the tensor's principal value of largest size. A coupling is the size of eQVzz/h, for the isotope's tabulated quadrupole moment Q (Stone, IAEA, INDC(NDS)-0833, 2021). A site's number counts its element's sites in the structure's order.", "The remaining notes are on the crystal's structure and ground state.", "The gap of a halide in r²SCAN+rVV10 is typically 25 to 35% too narrow, by our tests."], "values": {"sites": {"K": {"Vzz_1e21_V_per_m2": 0.92, "asymmetry": 0.05, "isotope": "39K", "quadrupole_coupling_size_MHz": 1.34, "highest_NQR_line_MHz": 0.672}, "Ag": {"Vzz_1e21_V_per_m2": -5.34, "asymmetry": 0.4}, "Cl1": {"Vzz_1e21_V_per_m2": 25.8, "asymmetry": 0.12, "Vzz_axis": "towards a neighbouring Ag", "isotope": "35Cl", "quadrupole_coupling_size_MHz": 51.1, "highest_NQR_line_MHz": 25.6}, "Cl2": {"Vzz_1e21_V_per_m2": 26.5, "asymmetry": 0.1, "Vzz_axis": "towards a neighbouring Ag", "isotope": "35Cl", "quadrupole_coupling_size_MHz": 52.4, "highest_NQR_line_MHz": 26.3}}}, "structure": {"cell": {"a": 12.324, "b": 5.558, "c": 9.383, "beta": 102}, "sites": [["K", "4e", 0, 0.2628, 0.25], ["Ag", "4c", 0.25, 0.25, 0], ["Cl", "8f", 0.0594, 0.2419, 0.9316], ["Cl", "8f", 0.2374, 0.4294, 0.6553]], "relaxed_in": "r²SCAN+rVV10", "starting_structure": "a calculated one from the Alexandria database"}, "ground_state": {"method": "r²SCAN+rVV10", "program": "dft", "energy_above_hull_meV_per_atom": 30, "magnetic_order": "none"}, "notes_on_the_results": {"notes": ["By Löwdin's projections, Cl1's p orbital along the axis of Vzz holds 1.55 electrons, and the two across it 1.96 each on average; Cl2's p orbital along the axis of Vzz holds 1.53 electrons, and the two across it 1.95 each on average. These counts move charge from anions to cations, so they compare only between sites with like neighbours, and to about 0.03 electron. In our tests such counts followed large changes of a gradient, but not always those of about 10%."]}, "run_times": {"this_property": ["r²SCAN+rVV10 single point with electric field gradients (12 atoms, 120 k-points): 6 s on 16 vCPUs (Intel Xeon).", "r²SCAN+rVV10 single point (12 atoms, 120 k-points): 32 s on 16 vCPUs (Intel Xeon).", "Together these used 10 vCPU-minutes."]}}